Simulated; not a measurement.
{"formula": "LaFeGe2", "space_group": "P-1", "property": "relaxed structure and formation energy", "method": {"name": "r²SCAN", "program": "dft", "known_error": "On magnetic metals in our tests, it missed measured formation enthalpies by 0.08 eV per atom and volumes by 2% on average. Its competing phases and elements may have used any of our builds. Put on one zero, their energies agreed within 0.13 meV per atom in nine of ten, but about one magnetic run in fifty ended in another state."}, "notes": ["A learned potential took the relaxation's first steps, and DFT finished it. No distortion of lower symmetry was looked for, except any that an order of spins or orbitals brings, so the crystal may be unstable against one.", "The hull is built from a list of measured and predicted phases of these elements, in the same method. Most of those were relaxed by a learned potential and then loosely by DFT, which in a few left the potential's cell as it was.", "In our tests the cohesive energies of 22 transition metals missed by 0.4 eV per atom on average, and a compound carries its elements' errors in proportion.", "The states at the Fermi level are averaged over about 0.1 eV.", "A label such as Ge1 counts that element's sites, in the structure's order.", "The formation energy is relative to double hcp La, ferromagnetic bcc Fe and diamond Ge.", "r²SCAN puts the magnetic metals Cr, Fe and Co too low in energy beside many of their compounds, so one that has been made can seem unstable, most of all where that element is among its competing phases. In our tests, the formation energies of CoSb, Co₂P, Zr₂Co, HfCo₂, FeGe, FeSi and Cr₃Si lay about 0.1 to 0.2 eV per atom above measured ones, but those of Pt's alloys with Cr or Fe (CrPt₃, FePt, FePt₃ and Fe₃Pt) lay about as far below.", "r²SCAN can give a metal moments that are too large, or that the real one lacks, and can choose the wrong order."], "caution": "Some of these results are doubtful; see the notes after them.", "values": {"formation_energy_eV_per_atom": -0.55, "energy_above_hull_meV_per_atom": 45, "cohesive_energy_eV_per_atom": 4.64, "band_gap_eV": 0.0, "states_at_fermi_level_per_eV_per_atom": 0.41, "unenhanced_sommerfeld_coefficient_mJ_per_K2_per_mol_of_atoms": 0.96, "density_g_per_cm3": 6.97, "volume_Å3_per_atom": 20.25, "magnetic_order": "antiferromagnetic", "kind_of_order_is_decided_in_this_method": true, "net_moment_μB_per_formula_unit": 0.0, "dimensions_of_bonding": 3, "is_polar": false, "nearest_neighbours_Å": {"Fe–Ge": 2.4, "La–Fe": 3.18}, "neighbours": {"La": "4 Fe at 3.18 to 3.49 Å and 10 Ge at 3.20 to 3.43 Å", "Fe": "5 Ge at 2.40 to 2.54 Å, 4 La at 3.18 to 3.49 Å and 1 Fe at 3.35 Å", "Ge1": "1 Fe at 2.40 Å, 2 Ge at 2.62 and 2.67 Å and 6 La at 3.23 to 3.43 Å", "Ge2": "4 Fe at 2.40 to 2.54 Å, 2 Ge at 2.76 and 3.03 Å and 4 La (2 at 3.20, 1 at 3.31 and 1 at 3.40 Å) [1 more Ge at 3.24 Å]"}, "lowest_mixture_of_other_formulas": [{"formula": "La3Ge5", "space_group": "Fdd2", "share_of_atoms": 0.667, "formation_energy_eV_per_atom": -0.855, "structure_is_from": "the Materials Project"}, {"formula": "Fe3Ge", "space_group": "Pm-3m", "share_of_atoms": 0.333, "formation_energy_eV_per_atom": -0.075, "structure_is_from": "the Materials Project"}], "energy_above_that_mixture_meV_per_atom": 45}, "structure": {"cell": {"a": 4.325, "b": 4.47, "c": 8.644, "alpha": 104.26, "beta": 90.07, "gamma": 90.22}, "sites": [["La", "2i", 0.2481, 0.1146, 0.2102], ["Fe", "2i", 0.223, 0.361, 0.6245], ["Ge", "2i", 0.2462, 0.4506, 0.9091], ["Ge", "2i", 0.27, 0.786, 0.5003]], "relaxed_in": "r²SCAN", "before_relaxation": {"source": "a guess, made by putting other elements into another crystal's structure, and relaxing or resizing it with learned potentials", "space_group": "Cmcm", "cell": {"a": 4.456, "b": 16.444, "c": 4.446}, "sites": [["La", "4c", 0, 0.1055, 0.25], ["Fe", "4c", 0, 0.3087, 0.25], ["Ge", "4c", 0, 0.4536, 0.25], ["Ge", "4c", 0, 0.7487, 0.25]]}}, "notes_on_the_results": {"notes": ["The crystal's relaxation began in space group Cmcm with 8 atoms in the primitive cell, and didn't keep that symmetry.", "Another structure of this formula, one built by analogy with a form of LaNiGe₂, in space group C2/m, lies 9 meV per atom above the crystal.", "Against the structure on which the magnetic orders were first compared, the lowest one's relaxation strains the crystal by up to 2.1% and shifts atoms by up to 0.25 Å."]}, "run_times": {"relaxation_and_ground_state": ["The learned potential PET-OMat, first guess at the structure, which DFT may not use (8 atoms): 10 s on 4 vCPUs (AMD EPYC).", "r²SCAN single point, 7 runs (8 atoms): from 9 s (75 k-points, spin-polarised) to 28 s (280 k-points, spin-polarised, light settings) on 4 vCPUs (AMD EPYC), summing to 1.8 min.", "r²SCAN single point, 12 runs (spin-polarised): from 10 s (16 atoms, 140 k-points, light settings) to 67 s (16 atoms, 280 k-points) on 16 vCPUs, summing to 6.1 min.", "r²SCAN relaxation, 4 runs (spin-polarised): from 13 s (8 atoms, 280 k-points, 5 steps) to 2.2 min (16 atoms, 144 k-points, 10 steps) on 16 vCPUs (AMD EPYC), summing to 5.4 min.", "r²SCAN single point with band energies (16 atoms, 280 k-points, bands at 370 k-points, spin-polarised): 72 s on 16 vCPUs (AMD EPYC).", "Together these used 3.5 vCPU-hours."]}}